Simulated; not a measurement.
{"material": "Ti on BP(110)", "family": "semiconductors under one contact", "design": {"semiconductor": "BP", "face": "(110)", "contact": "Ti"}, "name": "Ti on BP(110)", "semiconductor": "BP", "semiconductor_face": "(110)", "contact": "Ti", "contact_structure": "hcp", "contact_space_group": "P6_3/mmc", "spin": "none, so any magnetic order is left out", "terminating_element": null, "segregated_element": null, "method": "Periodic cells of alternating semiconductor and contact, each with two interfaces and its own orientation of the contact, which takes the strain. The learned potential PET-MAD chose each cell's endings and arrangement. Our DFT code then relaxed all but the semiconductor's middle in r²SCAN (PAW, 480 eV). A barrier joins r²SCAN's Fermi level to the bulk's HSE06 band edges through the electrostatic potential in that middle, with spin–orbit coupling in the valence edge. It and the interface energy are means of the cell's two interfaces. The interface energy is against the bulk semiconductor and the strained contact, whose strain energy is the learned potential's, at the chemical potentials given, which are in the middle of any range that is left free, and against the pure element for any added atoms. That with no reservoir has each cell at the potentials that favour it least, of those that the two crystals allow. A relaxation has settled once its forces are under 0.12 eV/Å and the next step promises under 0.03 eV, or once they are under 0.35 eV/Å and two steps have gained under 0.03 eV.", "check_against_measurements": {"summary": "The calculated electron barriers were compared with 84 published values, for cleanly laid metals and a few silicides on 16 semiconductors, and their difference between two semiconductors under one contact was 0.42 eV off (root mean square), or 0.38 eV without two partly finished cases. Diamond, SiC, GaN and ZnO were then set aside, as their barriers had been 0.6 to 1.2 eV off in separate checks of changing the contact, and on the other eleven it was 0.30 eV off, against 0.58 eV for predicting none, with barriers that were 0.16 eV too low on average, and nearly 0.4 eV on ZnS, ZnTe and CdTe. The difference between two contacts on one III–V crystal was worse than predicting none, and so was that between two nitrides or other such compounds on Si or Ge. On Ge, counting a later comparison, six of the seven contacts that were calculated under 0.35 eV measure 0.49 to 0.60. The ordered alloys, InAs, GaSb, AlSb, AlP, BP, BAs, BeTe, CdSe, the polar faces of CdS, compound contacts on any of these but Si and Ge, hole barriers, interface energies and the effect of changing the face are unchecked.", "properties": {"electron barrier": {"bar": "missed, with an error in a change of 0.42 eV, against a bar of 0.40 and 1.50 for predicting no change, once two partly finished cases are counted", "least_change_taken_as_resolved": "0.45 eV"}}, "failed": {"a barrier's change between two contacts on one III–V crystal": "an error in a change of 0.22 eV, against a bar of 0.40 and 0.17 for predicting no change", "a barrier's change between two nitrides or other such compounds on Si or Ge": "an error in a change of 0.36 eV, against a bar of 0.40 and 0.26 for predicting no change"}}, "notes": ["every interface is clean and at 0 K; the search lets the outer 3 to 4 Å of each crystal mix, which for a reactive metal can take up most or all of the contact, as that may be only 11 Å thick", "the search is short and can miss the lowest arrangement, and the barriers have no image lowering or band bending", "the k-mesh is shifted to leave out the zone's centre, so states at a band's very edge aren't sampled; a negative barrier means that the Fermi level lies in the band, and its size is rough", "VASP supplied the band edges' small steps from the k-mesh to the true extrema, and the spin–orbit shift"], "caution": "Some of these results are doubtful; see the notes after them.", "electron_barrier_eV": 0.89, "hole_barrier_eV": 1.06, "hse06_band_gap_eV": 1.95, "interface_energy_J_per_m2": -0.2, "interface_energy_with_no_reservoir_J_per_m2": -0.06, "values_are": "means over the cells", "cells_without_a_result": 0, "barrier_standard_error_eV": 0.08, "barrier_standard_error_is": "from the 0.14 eV by which such a contact's cells usually scatter", "chemical_potentials_against_the_elements_eV": {"B": -0.48, "P": -0.48, "Ti": 0.0}, "cells": [{"contact_face": "(0001)", "contact_strains_percent": [3.3, -5.8], "area_angstrom2": 72.6, "formula": "B58P61Ti70", "electron_barrier_eV": 0.97, "hole_barrier_eV": 0.98, "interface_energy_J_per_m2": -0.26, "rough_electron_barriers_at_the_semiconductors_upper_and_lower_faces_from_the_field_in_its_middle_eV": [1.02, 0.91], "k_mesh": [6, 2, 1], "largest_force_eV_per_angstrom": 0.087, "relaxation_settled": true, "thickest_mixed_layer_angstrom": 2.3, "contact_atoms": 70, "contact_atoms_over_3.6_angstrom_from_the_semiconductors": 46, "structure_from_the_learned_potential": {"lattice_angstrom": [[3.205, 4.532, 0.0], [-9.614, 9.064, 0.0], [-0.233, 4.174, 35.303]], "species": ["Ti", "Ti", "Ti", "Ti", "Ti", "Ti", "Ti", "Ti", "Ti", "Ti", "Ti", "Ti", "Ti", "Ti", "Ti", "Ti", "Ti", "Ti", "Ti", "Ti", "P", "P", "P", "P", "P", "B", "B", "B", "B", "B", "P", "P", "P", "P", "P", "B", "B", "B", "B", "B", "B", "P", "B", "P", "B", "P", "B", "P", "B", "P", "B", "P", "B", "P", "B", "P", "B", "P", "B", "P", "B", "P", "B", "P", "B", "P", "B", "P", "B", "P", "B", "P", "B", "P", "B", "P", "B", "P", "B", "P", "B", "P", "B", "P", "B", "P", "B", "P", "B", "P", "B", "P", "B", "P", "B", "P", "B", "P", "B", "P", "B", "P", "B", "P", "B", "P", "B", "P", "B", "P", "B", "P", "B", "P", "B", "P", "B", "P", "B", "P", "B", "B", "P", "B", "B", "B", "P", "P", "P", "P", "B", "B", "P", "B", "P", "P", "P", "P", "Ti", "Ti", "Ti", "Ti", "Ti", "Ti", "Ti", "Ti", "Ti", "Ti", "P", "Ti", "Ti", "Ti", "Ti", "Ti", "Ti", "Ti", "Ti", "Ti", "Ti", "Ti", "Ti", "Ti", "Ti", "Ti", "Ti", "Ti", "Ti", "Ti", "Ti", "Ti", "Ti", "Ti", "Ti", "Ti", "Ti", "Ti", "Ti", "Ti", "Ti", "Ti", "Ti", "Ti", "Ti", "Ti", "Ti", "Ti", "Ti", "Ti", "Ti"], "cartesian_positions_angstrom": [[-3.096, 3.389, -13.196], [0.091, 3.248, -13.116], [-6.568, 12.098, -13.077], [-3.146, 8.254, -13.077], [-6.456, 7.252, -13.058], [-1.427, 5.649, -12.763], [-8.141, 9.91, -12.755], [1.645, 5.554, -12.75], [-5.22, 9.824, -12.74], [-4.374, 5.684, -12.692], [-8.008, 7.874, -10.86], [1.607, 3.389, -10.82], [-1.583, 7.852, -10.869], [-1.597, 3.387, -10.848], [-4.811, 7.843, -10.844], [-3.192, 10.126, -10.531], [0.007, 1.121, -10.282], [0.038, 5.656, -10.288], [-6.451, 10.162, -10.278], [-3.159, 5.624, -10.191], [-6.396, 12.481, -8.87], [0.004, 3.432, -8.865], [-3.193, 7.982, -8.886], [-6.411, 7.923, -8.873], [-3.195, 3.413, -8.863], [-4.792, 11.276, -8.844], [-8.007, 11.305, -8.812], [-1.589, 2.242, -8.814], [-4.808, 6.762, -8.824], [-1.588, 6.78, -8.807], [-4.808, 10.197, -7.236], [-8.007, 10.198, -7.226], [1.609, 5.674, -7.225], [-1.596, 5.678, -7.221], [-4.804, 5.672, -7.226], [0.005, 4.547, -7.205], [0.003, 0.009, -7.21], [-3.198, 4.548, -7.207], [-6.407, 9.066, -7.214], [-3.203, 9.072, -7.208], [-4.812, 11.331, -5.614], [-6.411, 7.928, -5.613], [-1.602, 6.804, -5.604], [-3.205, 3.402, -5.612], [-4.803, 6.804, -5.61], [-3.201, 7.933, -5.61], [1.606, 2.269, -5.61], [-6.409, 12.467, -5.614], [-1.602, 2.272, -5.607], [0.002, 3.398, -5.611], [-6.409, 9.064, -4.006], [-4.807, 10.197, -4.006], [-3.205, 4.532, -4.006], [-1.602, 5.665, -4.006], [-3.205, 9.064, -4.006], [-4.807, 5.665, -4.006], [0.0, 0.0, -4.006], [-8.012, 10.197, -4.006], [0.0, 4.532, -4.006], [1.602, 5.665, -4.006], [-4.807, 11.33, -2.403], [-6.409, 7.931, -2.403], [-1.602, 6.798, -2.403], [-3.205, 3.399, -2.403], [-4.807, 6.798, -2.403], [-3.205, 7.931, -2.403], [1.602, 2.266, -2.403], [-6.409, 12.463, -2.403], [-1.602, 2.266, -2.403], [0.0, 3.399, -2.403], [-6.409, 9.064, -0.801], [-4.807, 10.197, -0.801], [-3.205, 4.532, -0.801], [-1.602, 5.665, -0.801], [-3.205, 9.064, -0.801], [-4.807, 5.665, -0.801], [0.0, 0.0, -0.801], [-8.012, 10.197, -0.801], [0.0, 4.532, -0.801], [1.602, 5.665, -0.801], [-4.807, 11.33, 0.801], [-6.409, 7.931, 0.801], [-1.602, 6.798, 0.801], [-3.205, 3.399, 0.801], [-4.807, 6.798, 0.801], [-3.205, 7.931, 0.801], [1.602, 2.266, 0.801], [-6.409, 12.463, 0.801], [-1.602, 2.266, 0.801], [0.0, 3.399, 0.801], [-6.409, 9.064, 2.403], [-4.807, 10.197, 2.403], [-3.205, 4.532, 2.403], [-1.602, 5.665, 2.403], [-3.205, 9.064, 2.403], [-4.807, 5.665, 2.403], [0.0, 0.0, 2.403], [-8.012, 10.197, 2.403], [0.0, 4.532, 2.403], [1.602, 5.665, 2.403], [-4.807, 11.33, 4.006], [-6.409, 7.931, 4.006], [-1.602, 6.798, 4.006], [-3.205, 3.399, 4.006], [-4.807, 6.798, 4.006], [-3.205, 7.931, 4.006], [1.602, 2.266, 4.006], [-6.409, 12.463, 4.006], [-1.602, 2.266, 4.006], [0.0, 3.399, 4.006], [-6.426, 9.043, 5.646], [-4.815, 10.16, 5.593], [-3.212, 4.544, 5.598], [-1.605, 5.676, 5.609], [-3.206, 9.06, 5.6], [-4.808, 5.665, 5.603], [0.004, 0.004, 5.623], [-8.018, 10.186, 5.604], [0.01, 4.559, 5.586], [1.608, 5.675, 5.616], [1.589, 2.261, 7.17], [-1.619, 2.316, 7.191], [-0.024, 3.446, 7.186], [-4.807, 11.246, 7.186], [-1.609, 6.818, 7.204], [-4.807, 6.79, 7.204], [-3.204, 7.928, 7.213], [-6.376, 12.427, 7.207], [-3.222, 3.434, 7.215], [-6.422, 7.878, 7.275], [-0.07, 4.616, 8.758], [-3.177, 9.026, 8.804], [-8.054, 10.215, 8.813], [-3.22, 4.494, 8.838], [-4.814, 5.657, 8.855], [-4.801, 10.137, 8.872], [-1.651, 5.724, 8.892], [1.527, 5.863, 8.888], [1.755, 3.457, 9.167], [-7.961, 7.974, 9.31], [-4.806, 7.944, 10.023], [-1.638, 7.962, 10.393], [-1.741, 3.39, 10.421], [0.006, 1.118, 10.703], [-6.506, 10.279, 10.706], [-3.295, 10.338, 10.806], [-3.251, 5.716, 10.83], [0.059, 5.457, 10.889], [1.43, 3.195, 11.492], [-5.788, 12.62, 12.232], [-6.279, 8.044, 12.655], [-3.305, 7.867, 12.722], [-0.251, 7.588, 12.799], [-0.593, 2.872, 12.94], [-4.844, 5.494, 13.087], [-1.833, 5.26, 13.092], [-4.8, 10.297, 13.159], [-7.82, 10.531, 13.219], [1.482, 4.879, 13.277], [-3.043, 6.084, 15.399], [-1.416, 8.292, 15.282], [-4.143, 8.636, 15.36], [-5.998, 6.653, 15.279], [-5.502, 12.148, 14.991], [1.36, 3.159, 15.422], [-6.72, 9.605, 15.484], [-0.175, 1.008, 15.399], [-0.06, 5.784, 15.352], [-1.659, 3.488, 15.343], [-1.71, 5.2, 17.691], [-0.13, 7.508, 17.649], [-3.06, 7.725, 17.74], [-4.837, 5.528, 17.682], [-4.515, 10.654, 17.344], [-7.058, 11.402, 17.745], [-5.85, 8.213, 17.758], [-8.598, 9.039, 17.641], [1.253, 4.916, 17.771], [-0.326, 2.641, 17.699], [-2.936, 5.846, 20.017], [-1.473, 8.305, 19.977], [-4.037, 9.377, 19.895], [-5.342, 6.916, 20.154], [-5.098, 11.929, 19.903], [1.392, 3.171, 20.094], [-6.878, 9.658, 20.01], [-0.195, 0.846, 20.051], [-0.012, 5.677, 20.084], [-1.585, 3.437, 19.945]]}, "structure_relaxed_in_r2scan": {"lattice_angstrom": [[3.205, 4.532, 0.0], [-9.614, 9.064, 0.0], [-0.184, 4.261, 35.308]], "species": ["Ti", "Ti", "Ti", "Ti", "Ti", "Ti", "Ti", "Ti", "Ti", "Ti", "Ti", "Ti", "Ti", "Ti", "Ti", "Ti", "Ti", "Ti", "Ti", "Ti", "P", "P", "P", "P", "P", "B", "B", "B", "B", "B", "P", "P", "P", "P", "P", "B", "B", "B", "B", "B", "B", "P", "B", "P", "B", "P", "B", "P", "B", "P", "B", "P", "B", "P", "B", "P", "B", "P", "B", "P", "B", "P", "B", "P", "B", "P", "B", "P", "B", "P", "B", "P", "B", "P", "B", "P", "B", "P", "B", "P", "B", "P", "B", "P", "B", "P", "B", "P", "B", "P", "B", "P", "B", "P", "B", "P", "B", "P", "B", "P", "B", "P", "B", "P", "B", "P", "B", "P", "B", "P", "B", "P", "B", "P", "B", "P", "B", "P", "B", "P", "B", "B", "P", "B", "B", "B", "P", "P", "P", "P", "B", "B", "P", "B", "P", "P", "P", "P", "Ti", "Ti", "Ti", "Ti", "Ti", "Ti", "Ti", "Ti", "Ti", "Ti", "P", "Ti", "Ti", "Ti", "Ti", "Ti", "Ti", "Ti", "Ti", "Ti", "Ti", "Ti", "Ti", "Ti", "Ti", "Ti", "Ti", "Ti", "Ti", "Ti", "Ti", "Ti", "Ti", "Ti", "Ti", "Ti", "Ti", "Ti", "Ti", "Ti", "Ti", "Ti", "Ti", "Ti", "Ti", "Ti", "Ti", "Ti", "Ti", "Ti", "Ti"], "cartesian_positions_angstrom": [[-3.057, 3.247, -13.113], [0.004, 3.075, -12.936], [-6.616, 11.903, -12.9], [-3.115, 8.327, -13.058], [-6.433, 7.032, -13.097], [-1.313, 5.545, -12.827], [-8.147, 9.748, -12.803], [1.712, 5.355, -12.842], [-5.29, 9.643, -12.813], [-4.172, 5.668, -12.685], [-7.954, 7.817, -10.866], [1.588, 3.466, -10.749], [-1.561, 7.795, -10.875], [-1.642, 3.484, -10.776], [-4.86, 7.779, -10.835], [-3.182, 10.054, -10.683], [0.035, 1.196, -10.503], [0.087, 5.711, -10.444], [-6.478, 10.216, -10.406], [-3.188, 5.651, -10.038], [-6.39, 12.529, -8.871], [-0.011, 3.463, -8.84], [-3.191, 8.024, -8.893], [-6.431, 7.938, -8.836], [-3.197, 3.393, -8.835], [-4.801, 11.28, -8.841], [-8.018, 11.319, -8.816], [-1.583, 2.221, -8.824], [-4.846, 6.773, -8.805], [-1.577, 6.768, -8.794], [-4.815, 10.198, -7.236], [-8.01, 10.219, -7.224], [1.613, 5.669, -7.224], [-1.601, 5.67, -7.213], [-4.813, 5.673, -7.222], [0.004, 4.546, -7.189], [0.013, 0.01, -7.2], [-3.207, 4.546, -7.204], [-6.416, 9.078, -7.213], [-3.208, 9.07, -7.206], [-4.807, 11.327, -5.614], [-6.413, 7.935, -5.613], [-1.607, 6.801, -5.603], [-3.204, 3.396, -5.61], [-4.81, 6.802, -5.606], [-3.207, 7.932, -5.61], [1.604, 2.271, -5.605], [-6.405, 12.464, -5.608], [-1.599, 2.265, -5.609], [0.002, 3.402, -5.602], [-6.409, 9.064, -4.006], [-4.807, 10.197, -4.006], [-3.205, 4.532, -4.006], [-1.602, 5.665, -4.006], [-3.205, 9.064, -4.006], [-4.807, 5.665, -4.006], [0.0, 0.0, -4.006], [-8.012, 10.197, -4.006], [0.0, 4.532, -4.006], [1.602, 5.665, -4.006], [-4.807, 11.33, -2.403], [-6.409, 7.931, -2.403], [-1.602, 6.798, -2.403], [-3.205, 3.399, -2.403], [-4.807, 6.798, -2.403], [-3.205, 7.931, -2.403], [1.602, 2.266, -2.403], [-6.409, 12.463, -2.403], [-1.602, 2.266, -2.403], [0.0, 3.399, -2.403], [-6.409, 9.064, -0.801], [-4.807, 10.197, -0.801], [-3.205, 4.532, -0.801], [-1.602, 5.665, -0.801], [-3.205, 9.064, -0.801], [-4.807, 5.665, -0.801], [0.0, 0.0, -0.801], [-8.012, 10.197, -0.801], [0.0, 4.532, -0.801], [1.602, 5.665, -0.801], [-4.807, 11.33, 0.801], [-6.409, 7.931, 0.801], [-1.602, 6.798, 0.801], [-3.205, 3.399, 0.801], [-4.807, 6.798, 0.801], [-3.205, 7.931, 0.801], [1.602, 2.266, 0.801], [-6.409, 12.463, 0.801], [-1.602, 2.266, 0.801], [0.0, 3.399, 0.801], [-6.409, 9.064, 2.403], [-4.807, 10.197, 2.403], [-3.205, 4.532, 2.403], [-1.602, 5.665, 2.403], [-3.205, 9.064, 2.403], [-4.807, 5.665, 2.403], [0.0, 0.0, 2.403], [-8.012, 10.197, 2.403], [0.0, 4.532, 2.403], [1.602, 5.665, 2.403], [-4.807, 11.33, 4.006], [-6.409, 7.931, 4.006], [-1.602, 6.798, 4.006], [-3.205, 3.399, 4.006], [-4.807, 6.798, 4.006], [-3.205, 7.931, 4.006], [1.602, 2.266, 4.006], [-6.409, 12.463, 4.006], [-1.602, 2.266, 4.006], [0.0, 3.399, 4.006], [-6.424, 9.036, 5.64], [-4.815, 10.157, 5.597], [-3.207, 4.548, 5.591], [-1.603, 5.683, 5.605], [-3.199, 9.064, 5.6], [-4.8, 5.67, 5.599], [0.005, -0.002, 5.626], [-8.017, 10.188, 5.602], [0.008, 4.561, 5.588], [1.612, 5.679, 5.613], [1.596, 2.26, 7.169], [-1.619, 2.325, 7.187], [-0.027, 3.456, 7.188], [-4.801, 11.233, 7.184], [-1.598, 6.839, 7.19], [-4.794, 6.805, 7.194], [-3.192, 7.954, 7.219], [-6.371, 12.419, 7.208], [-3.213, 3.452, 7.208], [-6.424, 7.878, 7.266], [-0.077, 4.636, 8.75], [-3.138, 9.053, 8.826], [-8.023, 10.201, 8.795], [-3.199, 4.515, 8.832], [-4.791, 5.718, 8.847], [-4.798, 10.136, 8.882], [-1.628, 5.774, 8.86], [1.56, 5.875, 8.864], [1.73, 3.481, 9.171], [-7.931, 7.985, 9.356], [-4.667, 7.98, 10.158], [-1.614, 8.021, 10.504], [-1.673, 3.425, 10.435], [0.009, 1.1, 10.658], [-6.512, 10.236, 10.728], [-3.229, 10.443, 10.802], [-3.187, 5.764, 10.786], [0.1, 5.503, 10.873], [1.337, 3.131, 11.507], [-5.872, 12.687, 12.259], [-6.373, 8.049, 12.813], [-3.31, 7.806, 12.771], [-0.216, 7.506, 12.813], [-0.668, 2.696, 12.928], [-4.762, 5.403, 12.996], [-1.836, 5.195, 13.01], [-4.864, 10.24, 13.041], [-7.728, 10.529, 13.262], [1.349, 4.747, 13.368], [-3.038, 5.978, 15.385], [-1.448, 8.248, 15.282], [-4.247, 8.462, 15.31], [-6.027, 6.377, 15.304], [-5.371, 12.069, 14.91], [1.443, 3.059, 15.524], [-6.657, 9.519, 15.435], [-0.107, 0.924, 15.396], [-0.108, 5.746, 15.334], [-1.543, 3.364, 15.368], [-1.652, 5.088, 17.674], [-0.107, 7.433, 17.638], [-3.042, 7.667, 17.709], [-4.801, 5.438, 17.73], [-4.607, 10.444, 17.356], [-7.085, 11.442, 17.931], [-5.924, 7.99, 17.77], [-8.527, 9.02, 17.633], [1.274, 4.862, 17.765], [-0.307, 2.57, 17.764], [-2.93, 5.86, 19.998], [-1.461, 8.268, 20.014], [-3.977, 9.4, 19.867], [-5.273, 6.95, 20.228], [-5.012, 11.948, 19.859], [1.246, 3.194, 20.187], [-6.802, 9.603, 19.909], [-0.206, 0.81, 19.984], [-0.081, 5.699, 20.044], [-1.689, 3.397, 20.027]]}}, {"contact_face": "(0001)", "contact_strains_percent": [3.3, -5.8], "area_angstrom2": 72.6, "formula": "B58P62Ti60", "electron_barrier_eV": 0.81, "hole_barrier_eV": 1.13, "interface_energy_J_per_m2": -0.22, "rough_electron_barriers_at_the_semiconductors_upper_and_lower_faces_from_the_field_in_its_middle_eV": [0.75, 0.87], "k_mesh": [4, 4, 1], "largest_force_eV_per_angstrom": 0.105, "relaxation_settled": true, "thickest_mixed_layer_angstrom": 2.3, "contact_atoms": 60, "contact_atoms_over_3.6_angstrom_from_the_semiconductors": 35, "structure_from_the_learned_potential": {"lattice_angstrom": [[-6.409, 4.532, 0.0], [-3.205, -9.064, 0.0], [-3.413, -1.051, 33.245]], "species": ["Ti", "Ti", "Ti", "Ti", "Ti", "Ti", "Ti", "Ti", "Ti", "Ti", "P", "Ti", "Ti", "Ti", "Ti", "Ti", "Ti", "Ti", "Ti", "Ti", "Ti", "P", "P", "P", "B", "P", "B", "B", "P", "B", "P", "P", "P", "B", "B", "B", "P", "B", "P", "B", "B", "P", "B", "P", "B", "P", "B", "P", "B", "P", "B", "P", "B", "P", "B", "P", "B", "P", "B", "P", "B", "P", "B", "P", "B", "P", "B", "P", "B", "P", "B", "P", "B", "P", "B", "P", "B", "P", "B", "P", "B", "P", "B", "P", "B", "P", "B", "P", "B", "P", "B", "P", "B", "P", "B", "P", "B", "P", "B", "P", "B", "P", "B", "P", "B", "P", "B", "P", "B", "P", "B", "P", "B", "P", "B", "P", "B", "P", "B", "P", "P", "P", "B", "B", "P", "B", "B", "B", "P", "P", "B", "P", "B", "B", "P", "B", "P", "P", "P", "Ti", "Ti", "Ti", "P", "Ti", "Ti", "Ti", "Ti", "Ti", "Ti", "Ti", "Ti", "Ti", "Ti", "Ti", "Ti", "Ti", "Ti", "Ti", "Ti", "Ti", "Ti", "Ti", "Ti", "Ti", "Ti", "Ti", "Ti", "Ti", "Ti", "Ti", "Ti", "Ti", "Ti", "Ti", "Ti", "Ti", "Ti", "Ti", "Ti", "Ti"], "cartesian_positions_angstrom": [[-1.873, -4.545, -13.375], [-5.62, -1.573, -13.514], [-3.591, -6.789, -13.009], [-6.804, -5.79, -13.138], [-2.914, -1.724, -13.001], [-5.388, 1.04, -13.04], [-6.601, 3.817, -13.056], [-7.661, -3.262, -12.846], [-4.593, -3.967, -12.86], [-2.704, 0.866, -12.315], [-7.321, 1.56, -11.655], [-4.824, -5.812, -10.837], [-7.824, -1.073, -10.933], [-4.681, -0.962, -10.854], [-4.926, 2.969, -10.782], [-1.728, -0.936, -10.628], [-3.04, -8.001, -10.497], [-6.267, -3.424, -10.494], [-3.1, -3.391, -10.428], [-3.318, 1.164, -9.366], [-6.392, 1.144, -9.347], [-6.386, -5.487, -8.959], [-3.109, -5.618, -8.926], [-6.452, 3.56, -8.87], [-7.977, -2.336, -8.881], [-6.367, -1.263, -8.878], [-4.798, -2.4, -8.839], [-4.728, -6.724, -8.783], [-3.284, -1.214, -8.75], [-1.658, -2.192, -8.684], [-4.817, 1.138, -7.258], [-8.003, -3.382, -7.236], [-4.788, -7.894, -7.217], [-3.191, -4.543, -7.218], [-6.418, -4.53, -7.216], [-6.397, -0.032, -7.215], [-4.803, -3.437, -7.217], [-9.594, -4.504, -7.194], [-1.602, -3.406, -7.182], [-3.22, 0.02, -7.18], [-4.796, -2.273, -5.618], [-6.421, -5.66, -5.621], [-4.814, 2.276, -5.632], [-6.408, -1.147, -5.61], [-1.579, -2.256, -5.587], [-3.2, -5.67, -5.612], [-4.824, -6.781, -5.599], [-3.195, -1.134, -5.6], [-8.01, -2.267, -5.612], [-6.4, 3.412, -5.609], [-3.205, 0.0, -4.006], [-4.807, -3.399, -4.006], [-6.409, -4.532, -4.006], [-4.807, 1.133, -4.006], [0.0, 0.0, -4.006], [-1.602, -3.399, -4.006], [-3.205, -4.532, -4.006], [-1.602, 1.133, -4.006], [-6.409, 0.0, -4.006], [-8.012, -3.399, -4.006], [-4.807, -6.798, -2.403], [-3.205, -1.133, -2.403], [-4.807, -2.266, -2.403], [-6.409, -5.665, -2.403], [-8.012, -2.266, -2.403], [-6.409, 3.399, -2.403], [-1.602, -2.266, -2.403], [-3.205, -5.665, -2.403], [-4.807, 2.266, -2.403], [-6.409, -1.133, -2.403], [-3.205, -4.532, -0.801], [-1.602, 1.133, -0.801], [-3.205, 0.0, -0.801], [-4.807, -3.399, -0.801], [-6.409, 0.0, -0.801], [-8.012, -3.399, -0.801], [0.0, 0.0, -0.801], [-1.602, -3.399, -0.801], [-6.409, -4.532, -0.801], [-4.807, 1.133, -0.801], [-1.602, -2.266, 0.801], [-3.205, -5.665, 0.801], [-4.807, -6.798, 0.801], [-3.205, -1.133, 0.801], [-4.807, 2.266, 0.801], [-6.409, -1.133, 0.801], [-8.012, -2.266, 0.801], [-6.409, 3.399, 0.801], [-4.807, -2.266, 0.801], [-6.409, -5.665, 0.801], [0.0, 0.0, 2.403], [-1.602, -3.399, 2.403], [-3.205, -4.532, 2.403], [-1.602, 1.133, 2.403], [-6.409, -4.532, 2.403], [-4.807, 1.133, 2.403], [-6.409, 0.0, 2.403], [-8.012, -3.399, 2.403], [-3.205, 0.0, 2.403], [-4.807, -3.399, 2.403], [-8.012, -2.266, 4.006], [-6.409, 3.399, 4.006], [-1.602, -2.266, 4.006], [-3.205, -5.665, 4.006], [-4.807, -2.266, 4.006], [-6.409, -5.665, 4.006], [-4.807, 2.266, 4.006], [-6.409, -1.133, 4.006], [-4.807, -6.798, 4.006], [-3.205, -1.133, 4.006], [-6.416, 0.011, 5.631], [-8.017, -3.421, 5.594], [-0.011, -0.017, 5.609], [-1.606, -3.388, 5.629], [-3.226, 0.012, 5.606], [-4.795, -3.397, 5.611], [-6.401, -4.532, 5.602], [-4.82, 1.134, 5.621], [-3.186, -4.527, 5.589], [-1.608, 1.121, 5.6], [-3.207, -5.696, 7.165], [-6.41, -5.698, 7.178], [-4.811, -6.806, 7.195], [-7.998, -2.304, 7.193], [-6.417, 3.378, 7.214], [-4.809, 2.262, 7.222], [-4.804, -2.248, 7.214], [-1.63, -2.242, 7.239], [-3.2, -1.084, 7.242], [-6.415, -1.136, 7.247], [-3.261, -4.54, 8.692], [-4.854, -3.501, 8.796], [-6.406, 4.51, 8.79], [-6.386, -4.658, 8.788], [-7.944, -3.522, 8.82], [-3.149, 0.025, 8.87], [-4.761, -7.86, 8.868], [-1.792, -3.228, 8.946], [-4.728, 1.303, 8.97], [-7.88, -1.118, 9.307], [-5.054, -1.091, 9.434], [-4.819, -5.737, 10.359], [-6.82, 3.465, 10.402], [-7.692, -5.662, 10.518], [-6.544, 1.079, 10.777], [-6.291, -3.238, 10.801], [-2.648, -1.445, 10.99], [-2.932, -7.735, 10.879], [-3.272, -3.843, 10.848], [-3.185, 1.058, 10.937], [-7.832, -1.04, 12.191], [-5.024, -1.236, 12.44], [-6.607, 3.793, 12.82], [-6.346, -5.954, 12.796], [-3.723, -6.727, 13.291], [-5.348, 1.372, 13.323], [-4.59, -3.865, 13.226], [-1.817, -2.989, 13.266], [-7.589, -3.53, 13.227], [-2.764, 0.265, 13.452], [-6.532, -0.973, 14.94], [-3.569, -1.896, 15.164], [-6.932, 1.722, 15.814], [-5.831, -3.601, 15.607], [-2.87, -4.664, 15.29], [-4.893, 3.554, 15.316], [-5.368, -6.341, 15.336], [-8.638, -2.776, 15.818], [-4.281, 0.73, 15.818], [-1.203, -0.013, 15.458], [-5.075, -1.785, 17.609], [-2.339, -2.764, 17.754], [-5.736, 0.756, 18.289], [-4.218, -4.535, 17.759], [-7.818, -0.899, 17.673], [-3.756, 2.666, 17.749], [-4.257, -7.241, 17.676], [-7.133, -3.84, 17.961], [-2.804, -0.173, 17.925], [-6.371, 3.813, 17.853]]}, "structure_relaxed_in_r2scan": {"lattice_angstrom": [[-6.409, 4.532, 0.0], [-3.205, -9.064, 0.0], [-3.457, -1.095, 33.181]], "species": ["Ti", "Ti", "Ti", "Ti", "Ti", "Ti", "Ti", "Ti", "Ti", "Ti", "P", "Ti", "Ti", "Ti", "Ti", "Ti", "Ti", "Ti", "Ti", "Ti", "Ti", "P", "P", "P", "B", "P", "B", "B", "P", "B", "P", "P", "P", "B", "B", "B", "P", "B", "P", "B", "B", "P", "B", "P", "B", "P", "B", "P", "B", "P", "B", "P", "B", "P", "B", "P", "B", "P", "B", "P", "B", "P", "B", "P", "B", "P", "B", "P", "B", "P", "B", "P", "B", "P", "B", "P", "B", "P", "B", "P", "B", "P", "B", "P", "B", "P", "B", "P", "B", "P", "B", "P", "B", "P", "B", "P", "B", "P", "B", "P", "B", "P", "B", "P", "B", "P", "B", "P", "B", "P", "B", "P", "B", "P", "B", "P", "B", "P", "B", "P", "P", "P", "B", "B", "P", "B", "B", "B", "P", "P", "B", "P", "B", "B", "P", "B", "P", "P", "P", "Ti", "Ti", "Ti", "P", "Ti", "Ti", "Ti", "Ti", "Ti", "Ti", "Ti", "Ti", "Ti", "Ti", "Ti", "Ti", "Ti", "Ti", "Ti", "Ti", "Ti", "Ti", "Ti", "Ti", "Ti", "Ti", "Ti", "Ti", "Ti", "Ti", "Ti", "Ti", "Ti", "Ti", "Ti", "Ti", "Ti", "Ti", "Ti", "Ti", "Ti"], "cartesian_positions_angstrom": [[-1.867, -4.562, -13.315], [-5.574, -1.521, -13.533], [-3.6, -6.828, -12.968], [-6.791, -5.751, -13.094], [-2.892, -1.713, -12.977], [-5.355, 1.068, -12.997], [-6.555, 3.84, -13.093], [-7.633, -3.143, -12.849], [-4.591, -3.975, -12.863], [-2.73, 0.889, -12.317], [-7.292, 1.576, -11.633], [-4.794, -5.798, -10.808], [-7.771, -1.048, -10.875], [-4.69, -0.992, -10.843], [-4.937, 2.979, -10.763], [-1.723, -0.91, -10.638], [-2.934, -8.005, -10.556], [-6.262, -3.43, -10.539], [-3.098, -3.382, -10.484], [-3.315, 1.207, -9.313], [-6.406, 1.169, -9.296], [-6.4, -5.449, -8.956], [-3.093, -5.592, -8.897], [-6.459, 3.594, -8.866], [-7.964, -2.332, -8.861], [-6.346, -1.26, -8.842], [-4.795, -2.405, -8.827], [-4.704, -6.72, -8.79], [-3.305, -1.196, -8.74], [-1.684, -2.163, -8.681], [-4.826, 1.127, -7.222], [-7.996, -3.381, -7.229], [-4.783, -7.879, -7.22], [-3.184, -4.544, -7.206], [-6.416, -4.531, -7.213], [-6.4, -0.03, -7.203], [-4.796, -3.443, -7.213], [-9.596, -4.497, -7.191], [-1.615, -3.39, -7.188], [-3.228, 0.019, -7.172], [-4.8, -2.273, -5.621], [-6.417, -5.66, -5.618], [-4.813, 2.28, -5.621], [-6.413, -1.144, -5.61], [-1.583, -2.256, -5.589], [-3.193, -5.67, -5.607], [-4.816, -6.781, -5.598], [-3.195, -1.133, -5.602], [-8.007, -2.271, -5.607], [-6.404, 3.413, -5.608], [-3.205, 0.0, -4.006], [-4.807, -3.399, -4.006], [-6.409, -4.532, -4.006], [-4.807, 1.133, -4.006], [0.0, 0.0, -4.006], [-1.602, -3.399, -4.006], [-3.205, -4.532, -4.006], [-1.602, 1.133, -4.006], [-6.409, 0.0, -4.006], [-8.012, -3.399, -4.006], [-4.807, -6.798, -2.403], [-3.205, -1.133, -2.403], [-4.807, -2.266, -2.403], [-6.409, -5.665, -2.403], [-8.012, -2.266, -2.403], [-6.409, 3.399, -2.403], [-1.602, -2.266, -2.403], [-3.205, -5.665, -2.403], [-4.807, 2.266, -2.403], [-6.409, -1.133, -2.403], [-3.205, -4.532, -0.801], [-1.602, 1.133, -0.801], [-3.205, 0.0, -0.801], [-4.807, -3.399, -0.801], [-6.409, 0.0, -0.801], [-8.012, -3.399, -0.801], [0.0, 0.0, -0.801], [-1.602, -3.399, -0.801], [-6.409, -4.532, -0.801], [-4.807, 1.133, -0.801], [-1.602, -2.266, 0.801], [-3.205, -5.665, 0.801], [-4.807, -6.798, 0.801], [-3.205, -1.133, 0.801], [-4.807, 2.266, 0.801], [-6.409, -1.133, 0.801], [-8.012, -2.266, 0.801], [-6.409, 3.399, 0.801], [-4.807, -2.266, 0.801], [-6.409, -5.665, 0.801], [0.0, 0.0, 2.403], [-1.602, -3.399, 2.403], [-3.205, -4.532, 2.403], [-1.602, 1.133, 2.403], [-6.409, -4.532, 2.403], [-4.807, 1.133, 2.403], [-6.409, 0.0, 2.403], [-8.012, -3.399, 2.403], [-3.205, 0.0, 2.403], [-4.807, -3.399, 2.403], [-8.012, -2.266, 4.006], [-6.409, 3.399, 4.006], [-1.602, -2.266, 4.006], [-3.205, -5.665, 4.006], [-4.807, -2.266, 4.006], [-6.409, -5.665, 4.006], [-4.807, 2.266, 4.006], [-6.409, -1.133, 4.006], [-4.807, -6.798, 4.006], [-3.205, -1.133, 4.006], [-6.412, 0.012, 5.63], [-8.011, -3.42, 5.589], [-0.005, -0.004, 5.596], [-1.599, -3.38, 5.631], [-3.226, 0.02, 5.605], [-4.79, -3.402, 5.605], [-6.4, -4.531, 5.601], [-4.822, 1.144, 5.622], [-3.18, -4.524, 5.587], [-1.605, 1.123, 5.598], [-3.205, -5.689, 7.157], [-6.403, -5.689, 7.175], [-4.805, -6.796, 7.174], [-7.992, -2.308, 7.174], [-6.41, 3.411, 7.207], [-4.808, 2.277, 7.221], [-4.796, -2.258, 7.191], [-1.624, -2.221, 7.234], [-3.197, -1.07, 7.238], [-6.413, -1.158, 7.218], [-3.275, -4.553, 8.68], [-4.848, -3.498, 8.763], [-6.403, 4.554, 8.779], [-6.371, -4.656, 8.776], [-7.906, -3.48, 8.806], [-3.111, 0.059, 8.858], [-4.751, -7.813, 8.844], [-1.78, -3.212, 8.91], [-4.744, 1.333, 8.961], [-7.878, -1.071, 9.331], [-5.01, -1.063, 9.371], [-4.836, -5.717, 10.53], [-6.859, 3.508, 10.383], [-7.71, -5.611, 10.481], [-6.563, 1.094, 10.753], [-6.231, -3.252, 10.779], [-2.695, -1.412, 11.024], [-2.875, -7.704, 10.85], [-3.249, -3.805, 10.802], [-3.191, 1.076, 10.915], [-7.871, -0.899, 12.283], [-5.074, -1.264, 12.42], [-6.481, 3.793, 12.774], [-6.477, -5.961, 12.781], [-3.759, -6.679, 13.261], [-5.376, 1.294, 13.296], [-4.601, -3.926, 13.175], [-1.857, -2.845, 13.261], [-7.569, -3.421, 13.231], [-2.707, 0.276, 13.38], [-6.501, -1.001, 14.934], [-3.63, -1.842, 15.092], [-6.831, 1.719, 15.753], [-5.806, -3.613, 15.608], [-2.905, -4.626, 15.31], [-4.874, 3.57, 15.264], [-5.371, -6.288, 15.249], [-8.585, -2.763, 15.805], [-4.237, 0.74, 15.735], [-1.207, -0.041, 15.369], [-5.052, -1.73, 17.563], [-2.355, -2.712, 17.594], [-5.694, 0.8, 18.212], [-4.174, -4.493, 17.833], [-7.801, -0.852, 17.668], [-3.758, 2.672, 17.686], [-4.245, -7.167, 17.585], [-7.13, -3.853, 17.937], [-2.782, -0.1, 17.881], [-6.398, 3.82, 17.767]]}}, {"contact_face": "(10-10)", "contact_strains_percent": [6.4, 0.2], "area_angstrom2": 72.6, "formula": "B59P60Ti60", "electron_barrier_eV": 0.89, "hole_barrier_eV": 1.06, "interface_energy_J_per_m2": -0.14, "k_mesh": [6, 2, 1], "largest_force_eV_per_angstrom": 0.064, "relaxation_settled": true, "thickest_mixed_layer_angstrom": 0.0, "contact_atoms": 60, "contact_atoms_over_3.6_angstrom_from_the_semiconductors": 40, "structure_from_the_learned_potential": {"lattice_angstrom": [[3.205, 4.532, 0.0], [-9.614, 9.064, 0.0], [-4.852, 4.439, 33.012]], "species": ["Ti", "Ti", "Ti", "Ti", "Ti", "Ti", "Ti", "Ti", "Ti", "Ti", "Ti", "Ti", "Ti", "Ti", "Ti", "Ti", "Ti", "Ti", "Ti", "Ti", "P", "P", "P", "P", "B", "B", "P", "B", "B", "P", "B", "P", "B", "P", "P", "B", "B", "P", "B", "B", "P", "B", "P", "B", "P", "B", "P", "B", "P", "B", "P", "B", "P", "B", "P", "B", "P", "B", "P", "B", "P", "B", "P", "B", "P", "B", "P", "B", "P", "B", "P", "B", "P", "B", "P", "B", "P", "B", "P", "B", "P", "B", "P", "B", "P", "B", "P", "B", "P", "B", "P", "B", "P", "B", "P", "B", "P", "B", "P", "B", "P", "B", "P", "B", "P", "B", "P", "B", "P", "B", "P", "B", "P", "B", "P", "B", "P", "B", "P", "B", "B", "B", "B", "B", "P", "P", "P", "P", "P", "B", "B", "B", "B", "B", "P", "P", "P", "P", "P", "Ti", "Ti", "Ti", "Ti", "Ti", "Ti", "Ti", "Ti", "Ti", "Ti", "Ti", "Ti", "Ti", "Ti", "Ti", "Ti", "Ti", "Ti", "Ti", "Ti", "Ti", "Ti", "Ti", "Ti", "Ti", "Ti", "Ti", "Ti", "Ti", "Ti", "Ti", "Ti", "Ti", "Ti", "Ti", "Ti", "Ti", "Ti", "Ti", "Ti"], "cartesian_positions_angstrom": [[-0.28, 2.987, -13.124], [-2.942, 8.199, -13.122], [-6.365, 7.476, -13.081], [-1.623, 5.614, -12.682], [-7.878, 10.119, -12.796], [-6.492, 12.613, -13.132], [-3.209, 3.316, -13.081], [-5.025, 10.055, -12.697], [1.146, 5.482, -12.315], [-4.367, 5.678, -12.308], [-8.01, 7.929, -10.865], [1.52, 3.35, -10.81], [-4.798, 7.939, -10.818], [-1.556, 3.54, -10.735], [-1.554, 7.748, -10.709], [-3.188, 10.22, -10.399], [-0.053, 1.114, -10.403], [-6.409, 10.203, -10.256], [-0.043, 5.629, -9.566], [-3.131, 5.683, -9.548], [-3.246, 8.09, -8.908], [-6.415, 12.507, -8.875], [-3.139, 3.385, -8.838], [-6.444, 7.984, -8.855], [-4.806, 11.32, -8.822], [-7.983, 11.253, -8.803], [0.051, 3.304, -8.794], [-1.531, 2.239, -8.746], [-4.846, 6.879, -8.764], [-1.598, 5.642, -7.306], [-3.222, 4.525, -7.224], [-4.807, 10.222, -7.22], [-3.209, 9.1, -7.222], [-4.821, 5.696, -7.22], [-7.985, 10.192, -7.199], [0.011, 4.516, -7.206], [-9.587, 9.067, -7.196], [1.629, 5.646, -7.188], [-6.397, 9.087, -7.184], [-4.802, 11.34, -5.6], [-6.399, 7.934, -5.61], [-1.599, 6.79, -5.659], [-3.216, 3.399, -5.627], [-4.789, 6.814, -5.598], [-3.189, 7.943, -5.624], [1.612, 2.266, -5.599], [-6.4, 12.46, -5.608], [-1.618, 2.276, -5.603], [0.008, 3.392, -5.603], [-6.409, 9.064, -4.006], [-4.807, 10.197, -4.006], [-3.205, 4.532, -4.006], [-1.602, 5.665, -4.006], [-3.205, 9.064, -4.006], [-4.807, 5.665, -4.006], [0.0, 0.0, -4.006], [-8.012, 10.197, -4.006], [0.0, 4.532, -4.006], [1.602, 5.665, -4.006], [-4.807, 11.33, -2.403], [-6.409, 7.931, -2.403], [-1.602, 6.798, -2.403], [-3.205, 3.399, -2.403], [-4.807, 6.798, -2.403], [-3.205, 7.931, -2.403], [1.602, 2.266, -2.403], [-6.409, 12.463, -2.403], [-1.602, 2.266, -2.403], [0.0, 3.399, -2.403], [-6.409, 9.064, -0.801], [-4.807, 10.197, -0.801], [-3.205, 4.532, -0.801], [-1.602, 5.665, -0.801], [-3.205, 9.064, -0.801], [-4.807, 5.665, -0.801], [0.0, 0.0, -0.801], [-8.012, 10.197, -0.801], [0.0, 4.532, -0.801], [1.602, 5.665, -0.801], [-4.807, 11.33, 0.801], [-6.409, 7.931, 0.801], [-1.602, 6.798, 0.801], [-3.205, 3.399, 0.801], [-4.807, 6.798, 0.801], [-3.205, 7.931, 0.801], [1.602, 2.266, 0.801], [-6.409, 12.463, 0.801], [-1.602, 2.266, 0.801], [0.0, 3.399, 0.801], [-6.409, 9.064, 2.403], [-4.807, 10.197, 2.403], [-3.205, 4.532, 2.403], [-1.602, 5.665, 2.403], [-3.205, 9.064, 2.403], [-4.807, 5.665, 2.403], [0.0, 0.0, 2.403], [-8.012, 10.197, 2.403], [0.0, 4.532, 2.403], [1.602, 5.665, 2.403], [-4.807, 11.33, 4.006], [-6.409, 7.931, 4.006], [-1.602, 6.798, 4.006], [-3.205, 3.399, 4.006], [-4.807, 6.798, 4.006], [-3.205, 7.931, 4.006], [1.602, 2.266, 4.006], [-6.409, 12.463, 4.006], [-1.602, 2.266, 4.006], [0.0, 3.399, 4.006], [-6.413, 9.072, 5.6], [-4.805, 10.19, 5.598], [-3.21, 4.531, 5.613], [-1.607, 5.661, 5.609], [-3.202, 9.062, 5.608], [-4.809, 5.67, 5.615], [-0.006, -0.002, 5.608], [-8.02, 10.195, 5.603], [-0.003, 4.531, 5.607], [1.599, 5.66, 5.605], [-1.603, 6.799, 7.208], [-4.808, 6.809, 7.214], [1.592, 2.271, 7.205], [-4.807, 11.328, 7.2], [-1.615, 2.265, 7.209], [-3.212, 3.402, 7.232], [-0.013, 3.399, 7.223], [-6.414, 12.458, 7.224], [-3.2, 7.928, 7.225], [-6.414, 7.936, 7.213], [-3.215, 4.497, 8.831], [-0.015, 4.514, 8.809], [-6.406, 13.558, 8.824], [-6.431, 9.031, 8.806], [-3.201, 9.02, 8.817], [-4.815, 5.644, 8.87], [-1.611, 5.712, 8.893], [1.597, 5.676, 8.877], [-8.024, 10.195, 8.867], [-4.811, 10.226, 8.875], [-1.608, 3.358, 10.204], [-4.821, 7.869, 10.139], [-8.039, 7.893, 10.41], [1.594, 3.361, 10.198], [-1.576, 7.9, 10.46], [-3.219, 5.635, 10.872], [0.005, 1.125, 10.859], [-3.217, 10.123, 10.86], [-6.417, 10.114, 10.84], [-0.004, 5.588, 10.878], [-2.923, 3.412, 12.664], [-3.391, 7.789, 12.765], [-6.699, 12.181, 12.598], [-4.692, 10.31, 13.217], [1.647, 5.522, 13.191], [-6.226, 7.883, 12.602], [-0.004, 3.297, 12.864], [-4.883, 5.362, 13.201], [-8.205, 9.768, 13.192], [-1.477, 5.875, 13.2], [-5.162, 7.473, 15.066], [-6.457, 10.023, 15.423], [1.916, 3.519, 15.059], [-1.891, 3.001, 15.202], [-3.103, 5.577, 15.548], [-6.82, 5.23, 15.671], [-8.039, 7.773, 15.275], [0.313, 1.299, 15.631], [-0.217, 5.191, 15.494], [-1.562, 7.845, 15.319], [-6.282, 8.016, 17.436], [-6.645, 12.006, 17.453], [-1.538, 0.988, 17.738], [-2.903, 3.68, 17.668], [-5.023, 5.441, 17.799], [-7.825, 5.629, 18.151], [-8.327, 9.865, 18.127], [0.054, 3.299, 17.648], [-1.265, 5.936, 17.837], [-3.436, 7.657, 17.598]]}, "structure_relaxed_in_r2scan": {"lattice_angstrom": [[3.205, 4.532, 0.0], [-9.614, 9.064, 0.0], [-4.797, 4.538, 33.065]], "species": ["Ti", "Ti", "Ti", "Ti", "Ti", "Ti", "Ti", "Ti", "Ti", "Ti", "Ti", "Ti", "Ti", "Ti", "Ti", "Ti", "Ti", "Ti", "Ti", "Ti", "P", "P", "P", "P", "B", "B", "P", "B", "B", "P", "B", "P", "B", "P", "P", "B", "B", "P", "B", "B", "P", "B", "P", "B", "P", "B", "P", "B", "P", "B", "P", "B", "P", "B", "P", "B", "P", "B", "P", "B", "P", "B", "P", "B", "P", "B", "P", "B", "P", "B", "P", "B", "P", "B", "P", "B", "P", "B", "P", "B", "P", "B", "P", "B", "P", "B", "P", "B", "P", "B", "P", "B", "P", "B", "P", "B", "P", "B", "P", "B", "P", "B", "P", "B", "P", "B", "P", "B", "P", "B", "P", "B", "P", "B", "P", "B", "P", "B", "P", "B", "B", "B", "B", "B", "P", "P", "P", "P", "P", "B", "B", "B", "B", "B", "P", "P", "P", "P", "P", "Ti", "Ti", "Ti", "Ti", "Ti", "Ti", "Ti", "Ti", "Ti", "Ti", "Ti", "Ti", "Ti", "Ti", "Ti", "Ti", "Ti", "Ti", "Ti", "Ti", "Ti", "Ti", "Ti", "Ti", "Ti", "Ti", "Ti", "Ti", "Ti", "Ti", "Ti", "Ti", "Ti", "Ti", "Ti", "Ti", "Ti", "Ti", "Ti", "Ti"], "cartesian_positions_angstrom": [[-0.308, 2.98, -13.194], [-2.871, 8.138, -13.169], [-6.585, 7.495, -13.169], [-1.595, 5.581, -12.742], [-7.883, 10.113, -12.768], [-6.401, 12.512, -13.1], [-3.18, 3.3, -12.953], [-5.022, 9.901, -12.659], [1.19, 5.421, -12.353], [-4.423, 5.749, -12.378], [-7.932, 7.948, -10.833], [1.465, 3.376, -10.767], [-4.896, 7.921, -10.754], [-1.479, 3.585, -10.736], [-1.596, 7.705, -10.728], [-3.236, 10.207, -10.468], [-0.011, 1.124, -10.476], [-6.443, 10.289, -10.335], [0.024, 5.649, -9.514], [-3.276, 5.696, -9.659], [-3.253, 8.102, -8.914], [-6.41, 12.548, -8.877], [-3.152, 3.434, -8.865], [-6.471, 8.002, -8.788], [-4.821, 11.323, -8.807], [-7.979, 11.266, -8.779], [0.055, 3.309, -8.744], [-1.52, 2.273, -8.751], [-4.898, 6.889, -8.742], [-1.602, 5.634, -7.303], [-3.216, 4.518, -7.222], [-4.821, 10.223, -7.212], [-3.22, 9.085, -7.215], [-4.827, 5.691, -7.224], [-8.001, 10.201, -7.182], [0.007, 4.525, -7.178], [-9.6, 9.058, -7.186], [1.623, 5.654, -7.198], [-6.415, 9.094, -7.159], [-4.804, 11.334, -5.597], [-6.403, 7.93, -5.595], [-1.603, 6.786, -5.654], [-3.225, 3.4, -5.618], [-4.794, 6.804, -5.602], [-3.196, 7.936, -5.622], [1.6, 2.268, -5.587], [-6.406, 12.457, -5.594], [-1.614, 2.28, -5.607], [0.007, 3.395, -5.594], [-6.409, 9.064, -4.006], [-4.807, 10.197, -4.006], [-3.205, 4.532, -4.006], [-1.602, 5.665, -4.006], [-3.205, 9.064, -4.006], [-4.807, 5.665, -4.006], [0.0, 0.0, -4.006], [-8.012, 10.197, -4.006], [0.0, 4.532, -4.006], [1.602, 5.665, -4.006], [-4.807, 11.33, -2.403], [-6.409, 7.931, -2.403], [-1.602, 6.798, -2.403], [-3.205, 3.399, -2.403], [-4.807, 6.798, -2.403], [-3.205, 7.931, -2.403], [1.602, 2.266, -2.403], [-6.409, 12.463, -2.403], [-1.602, 2.266, -2.403], [0.0, 3.399, -2.403], [-6.409, 9.064, -0.801], [-4.807, 10.197, -0.801], [-3.205, 4.532, -0.801], [-1.602, 5.665, -0.801], [-3.205, 9.064, -0.801], [-4.807, 5.665, -0.801], [0.0, 0.0, -0.801], [-8.012, 10.197, -0.801], [0.0, 4.532, -0.801], [1.602, 5.665, -0.801], [-4.807, 11.33, 0.801], [-6.409, 7.931, 0.801], [-1.602, 6.798, 0.801], [-3.205, 3.399, 0.801], [-4.807, 6.798, 0.801], [-3.205, 7.931, 0.801], [1.602, 2.266, 0.801], [-6.409, 12.463, 0.801], [-1.602, 2.266, 0.801], [0.0, 3.399, 0.801], [-6.409, 9.064, 2.403], [-4.807, 10.197, 2.403], [-3.205, 4.532, 2.403], [-1.602, 5.665, 2.403], [-3.205, 9.064, 2.403], [-4.807, 5.665, 2.403], [0.0, 0.0, 2.403], [-8.012, 10.197, 2.403], [0.0, 4.532, 2.403], [1.602, 5.665, 2.403], [-4.807, 11.33, 4.006], [-6.409, 7.931, 4.006], [-1.602, 6.798, 4.006], [-3.205, 3.399, 4.006], [-4.807, 6.798, 4.006], [-3.205, 7.931, 4.006], [1.602, 2.266, 4.006], [-6.409, 12.463, 4.006], [-1.602, 2.266, 4.006], [0.0, 3.399, 4.006], [-6.411, 9.065, 5.6], [-4.807, 10.191, 5.603], [-3.202, 4.529, 5.61], [-1.602, 5.669, 5.612], [-3.205, 9.058, 5.608], [-4.805, 5.659, 5.614], [-0.002, 0.004, 5.604], [-8.014, 10.202, 5.609], [-0.001, 4.539, 5.602], [1.603, 5.668, 5.612], [-1.598, 6.812, 7.208], [-4.81, 6.799, 7.214], [1.605, 2.294, 7.202], [-4.804, 11.331, 7.193], [-1.595, 2.282, 7.208], [-3.2, 3.412, 7.235], [0.0, 3.427, 7.225], [-6.402, 12.471, 7.218], [-3.208, 7.926, 7.227], [-6.408, 7.928, 7.204], [-3.206, 4.509, 8.827], [-0.016, 4.542, 8.805], [-6.371, 13.585, 8.792], [-6.418, 9.034, 8.766], [-3.194, 9.018, 8.813], [-4.823, 5.65, 8.863], [-1.606, 5.736, 8.879], [1.631, 5.744, 8.887], [-7.999, 10.178, 8.798], [-4.801, 10.253, 8.857], [-1.597, 3.386, 10.283], [-4.828, 7.875, 10.116], [-8.038, 7.886, 10.478], [1.658, 3.382, 10.004], [-1.512, 7.924, 10.486], [-3.226, 5.679, 10.839], [0.173, 1.117, 10.859], [-3.266, 10.05, 10.906], [-6.471, 10.104, 10.768], [-0.002, 5.564, 10.885], [-2.936, 3.535, 12.669], [-3.271, 7.798, 12.842], [-6.718, 12.148, 12.555], [-4.595, 10.382, 13.28], [1.662, 5.585, 13.091], [-6.144, 8.011, 12.604], [0.03, 3.282, 12.867], [-4.922, 5.497, 13.173], [-8.282, 9.763, 13.316], [-1.303, 5.825, 13.319], [-5.122, 7.529, 15.041], [-6.42, 10.079, 15.404], [1.946, 3.572, 15.013], [-1.808, 3.054, 15.067], [-3.04, 5.621, 15.534], [-6.752, 5.258, 15.722], [-8.027, 7.817, 15.36], [0.359, 1.33, 15.753], [-0.201, 5.288, 15.707], [-1.458, 7.87, 15.307], [-6.159, 8.094, 17.444], [-6.688, 12.036, 17.451], [-1.528, 1.015, 17.811], [-2.834, 3.6, 17.481], [-4.92, 5.513, 17.834], [-7.732, 5.782, 18.19], [-8.306, 9.813, 18.2], [0.086, 3.31, 17.776], [-1.273, 5.896, 18.05], [-3.354, 7.762, 17.666]]}}], "notes_on_the_results": {"notes": ["in cells 1 and 2 the two interfaces together are rich in the semiconductor's anions, as the search could choose among a face's endings and add atoms; a real contact with fewer to draw on could have another barrier", "in 2 of its 3 cells the two crystals have mixed, so the interface isn't abrupt: the barrier there is that of the mixed layer found, and not of the contact's own crystal and face, and the interface energy includes the heat of that reaction, as far as this thin cell and short search let it go", "the search could add or remove atoms at the chemical potentials given, as if from a reservoir, and the interface energy includes what that gained; had the two crystals been their only source, with pure elements left over, the same cells would give −0.06 J/m², or less if those elements reacted in turn", "in cell 3 the thin contact has sheared, changed its structure or lost its order, as most atoms in its middle have left its crystal's sites, and the interface energy includes what that gained"]}, "run_times": ["structure search with the learned potential PET-MAD, 3 runs (179 to 189 atoms): 659 to 762 s each on 16 vCPUs (Intel Xeon).", "r²SCAN relaxation in our DFT code, 3 runs (179 to 189 atoms): 266 to 632 s each on 16 vCPUs (AMD EPYC, Intel Xeon).", "r²SCAN single point in our DFT code (189 atoms): 984 s on 16 vCPUs (AMD EPYC).", "r²SCAN single point in our DFT code, 2 runs (179 to 180 atoms): 122 to 291 s each on 16 vCPUs (AMD EPYC)."]}